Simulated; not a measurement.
{"formula": "Ag2GeS3", "space_group": "Cc", "property": "quasiparticle band gap", "method": {"name": "G₀W₀ from r²SCAN with the DFT code's correction for the incomplete basis, without phonons or spin–orbit coupling, but for the values that name the coupling", "program": "The DFT code, with the basis correction from", "known_error": "In our tests on 29 compounds of Ag, G₀W₀ from r²SCAN with the basis correction and the self-energy's diagonal alone missed 16 measured band gaps by 0.2 eV on average (by 7% in the median) and by 0.4 at worst, and was too wide in 4 and too narrow in 12. It lay from 0.27 eV below to 0.70 eV above the 13 measured optical gaps, which excitons can lower, and differed from them by 9% in the median. Spin–orbit coupling was included in those tests."}, "notes": ["For the gap with spin–orbit coupling, each band edge is moved as the coupling moves it in r²SCAN."], "caution": "The crystal's structure or ground state is in some doubt; see the notes after the results.", "values": {"band_gap_eV": 1.75, "gap_type": "direct", "valence_top_at": "Γ", "conduction_bottom_at": "Γ", "least_direct_gap_eV": 1.75, "numerical_error_eV": 0.25, "quasiparticle_weight_at_valence_top": 0.75, "quasiparticle_weight_at_conduction_bottom": 0.78, "gap_between_the_same_states_in_r²SCAN_eV": 0.88, "gap_between_the_same_states_with_bare_exchange_eV": 7.6, "band_gap_with_spin_orbit_eV": 1.74, "least_direct_gap_with_spin_orbit_eV": 1.74}, "measured": ["Measured on Ag2GeS3 (Cmc21): band gap 2.04 eV (powder, UV-vis diffuse reflectance).", "Measured on Ag2GeS3 (Cmc21): band gap 1.98 eV (optical absorption edge).", "Measured on Ag2GeS3 (Cmc21): smallest direct gap 2.13 eV (powder, UV-vis diffuse reflectance)."], "structure": {"cell": {"a": 6.739, "b": 12.371, "c": 6.639, "beta": 105.44}, "sites": [["Ag", "4a", 0, 0.0971, 0], ["Ag", "4a", 0.0213, 0.2593, 0.5112], ["Ge", "4a", 0.4751, 0.0804, 0.4801], ["S", "4a", 0.1058, 0.4334, 0.3427], ["S", "4a", 0.1252, 0.2753, 0.9027], ["S", "4a", 0.1406, 0.0812, 0.3997]], "relaxed_in": "r²SCAN", "starting_structure": "a calculated one from the Open Quantum Materials Database"}, "ground_state": {"method": "r²SCAN", "program": "dft", "energy_above_hull_meV_per_atom": 7, "band_gap_eV": 0.88, "magnetic_order": "none"}, "notes_on_the_results": {"notes": ["On 48 k-points, with the screening and the empty bands cut off at 100 eV, G₀W₀'s gap is an unconverged 1.44 eV between the final edge states. Extrapolating the mesh, from 24 and 48 points, changes that by +0.04 eV. The DFT code's own correction for the incomplete basis, taken from two further runs on that finer mesh, one without it and one with it and with the program's own choice of bands and screening cutoff, changes it by +0.27 eV. The numerical error is about ±0.25 eV, mostly from the basis. The basis's share of that error isn't measured for this crystal, but is taken as 40% of the correction, and at least 0.25 eV.", "The compact d levels of Ag converge very slowly with the basis in GW, so where they form a band edge, the gap rests on the DFT code's correction for that basis, and may be off by a few tenths of an eV.", "Spin–orbit coupling changes r²SCAN's gap by under 0.02 eV.", "As is usual, this G₀W₀ takes only the self-energy's diagonal, and linearises the quasiparticle equation. The weights Z are from the runs without the basis correction.", "The DFT code gives the quasiparticle levels and their correction for the basis, and our own scripts extrapolate them in k-points and interpolate them onto a denser mesh of k-points.", "The remaining notes are on the crystal's structure and ground state.", "Started from a learned potential's guess instead, DFT relaxes the crystal into another form, with space group Cc and 21.77 Å³ per atom, which is 7 meV per atom lower.", "The crystal lies 7 meV per atom above another structure of this formula, one from our own calculations in space group Cc too but with its atoms arranged differently."]}, "run_times": {"this_property": ["G₀W₀@r²SCAN quasiparticle energies with their ground state, 2 runs (12 atoms, 676 bands, 100 eV screening cutoff): 24 s (24 k-points) and 67 s (48 k-points) on 16 vCPUs (AMD EPYC).", "r²SCAN single point with band energies (12 atoms, 96 k-points, bands at 19 k-points): 28 s on 4 vCPUs (AMD EPYC).", "G₀W₀@r²SCAN quasiparticle energies without the basis correction, with their ground state (12 atoms, 48 k-points, 676 bands, 100 eV screening cutoff): 8.2 min on 4 vCPUs (Intel Xeon).", "G₀W₀@r²SCAN quasiparticle energies with the basis correction, with their ground state (12 atoms, 48 k-points, 413 bands, 100 eV screening cutoff): 6.8 min on 4 vCPUs (Intel Xeon).", "r²SCAN+SOC single point with band energies (12 atoms, 60 k-points, with a search for the band edges over many further k-points): 22 s on 16 vCPUs (AMD EPYC).", "Together these used 92 vCPU-minutes."]}}